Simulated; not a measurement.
{"formula": "RbInH4", "space_group": "I4_1/a", "property": "refractive index and optical absorption", "method": {"name": "r²SCAN by independent particles, moved to HSE06's gap, without excitons, local fields, phonons or spin–orbit coupling", "program": "dft", "known_error": "In our tests on 54 crystals with direct gaps over 1.2 eV, it missed the refractive index measured below the gap by 3% on average, while Abbe numbers were about a quarter too high, and absorption near the edge was often only half the measured."}, "notes": ["Coordinates of k are in the reciprocal axes of the conventional cell.", "The remaining notes are on the crystal's structure and ground state.", "The gap in r²SCAN is typically 20 to 30% too narrow, by our tests."], "values": {"refractive_index_at_long_wavelengths": 1.68, "electronic_permittivity": 2.82, "refractive_index_at_589_nm": 1.72, "refractive_index_at_589_nm_by_polarisation": {"across c": 1.72, "along c": 1.71}, "birefringence_at_long_wavelengths": 0.01, "birefringence_at_589_nm": 0.012, "abbe_number": 27, "onset_of_direct_absorption_at_1_per_μm_eV": 5.58, "onset_above_band_gap_eV": 0.44, "onset_of_direct_absorption_at_10_per_μm_eV": 5.98, "direct_absorption_at_589_nm_per_μm": 0, "efficiency_of_an_ideal_solar_cell_0.5_μm_thick_by_direct_absorption_percent": 0.0}, "structure": {"origin_choice": 2, "cell": {"a": 5.656, "c": 13.952}, "sites": [["Rb", "4a", 0, 0.25, 0.125], ["In", "4b", 0, 0.25, 0.625], ["H", "16f", 0.0636, -0.0014, 0.6959]], "relaxed_in": "r²SCAN", "starting_structure": "a calculated one, made by putting other elements into a structure from the Materials Project or the Crystallography Open Database and relaxing it with the learned potential PET-OMat"}, "ground_state": {"method": "r²SCAN", "program": "dft", "energy_above_hull_meV_per_atom": 33, "magnetic_order": "none"}, "notes_on_the_results": {"notes": ["Every transition is moved up by 0.61 eV, which makes the least direct gap 5.47 eV, as in HSE06. The band gap in HSE06 is 5.14 eV, and without phonons nothing is absorbed between the two.", "The transition across r²SCAN's least direct gap, at a point near k = (0.11, 0.02, 0), is weak: its Kane energy 2|p|²/m is 0.34 eV, as a mean over polarisations (0.00 across c and 1.0 along c). The first transition at that point whose mean Kane energy is 1 eV or more lies 0.54 eV higher.", "Some polarisation reaches 1 per μm at 5.47 eV, and at 5.69 eV all of them do, a spread of 0.22 eV. By axis, it is first reached at 5.69 eV across c and 5.47 eV along c.", "Up to 12 eV, the mean ε₂, smoothed by 0.1 eV, has a peak of 7.5 at 6.9 eV.", "The onsets share the error of HSE06's gap. In our tests on crystals other than halides to which it gave 4 to 6 eV, HSE06 missed 14 measured band gaps by 0.4 eV on average, nearly always too narrow, and 28 edges of absorption by as much, either way."]}, "run_times": {"this_property": ["HSE06 single point with band energies (12 atoms, 32 k-points, bands at 6 k-points): 16 s on 16 vCPUs (Intel Xeon).", "r²SCAN single point with independent-particle optics (12 atoms, 75 k-points, 71 bands, k·p interpolation between the k-points): 31 s on 4 vCPUs (Intel Xeon).", "r²SCAN single point with independent-particle optics (12 atoms, 75 k-points, 1 k-point for the optics, 27 empty bands): 12 s on 4 vCPUs (Intel Xeon).", "Together these used 7.1 vCPU-minutes."]}}